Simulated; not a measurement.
{"formula": "CoS2", "space_group": "Pa-3", "property": "relaxed structure and formation energy", "method": {"name": "r²SCAN", "program": "dft", "known_error": "On magnetic metals in our tests, it missed measured formation enthalpies by 0.08 eV per atom and volumes by 2% on average. Its competing phases and elements may have used one too. Put on one zero, their energies agreed within 0.13 meV per atom in nine of ten, but about one magnetic run in fifty ended in another state."}, "notes": ["A learned potential took the relaxation's first steps, and DFT finished it. No distortion of lower symmetry was looked for, except any that an order of spins or orbitals brings, so the crystal may be unstable against one.", "The hull is built from a list of measured and predicted phases of these elements, in the same method. Most of those were relaxed by a learned potential and then loosely by DFT, which in a few left the potential's cell as it was.", "In our tests the cohesive energies of 22 transition metals missed by 0.4 eV per atom on average, and a compound carries its elements' errors in proportion.", "The states at the Fermi level are averaged over about 0.1 eV.", "Without a U, r²SCAN can turn an insulating sulfide or selenide with moments into a metal, as r²SCAN did GaV₄S₈ in our tests, though most such metals had no gap in HSE06 either.", "r²SCAN can give a metal moments that are too large, or that the real one lacks, and can choose the wrong order."], "caution": "Some of these results are doubtful; see the notes after them.", "values": {"formation_energy_eV_per_atom": -0.46, "energy_above_hull_meV_per_atom": 0, "cohesive_energy_eV_per_atom": 4.01, "band_gap_eV": 0.0, "states_at_fermi_level_per_eV_per_atom": 0.32, "unenhanced_sommerfeld_coefficient_mJ_per_K2_per_mol_of_atoms": 0.75, "density_g_per_cm3": 4.84, "volume_Å3_per_atom": 14.07, "magnetic_order": "ferromagnetic", "kind_of_order_is_decided_in_this_method": true, "net_moment_μB_per_formula_unit": 1.0, "dimensions_of_bonding": 3, "is_polar": false, "nearest_neighbours_Å": {"S–S": 2.1, "Co–S": 2.32}, "neighbours": {"Co": "6 S at 2.32 Å [CoS₆ octahedron, angles 86 to 94°]", "S": "1 S at 2.10 Å and 3 Co at 2.32 Å"}, "shortest_distances_of_other_pairs_Å": {"Co–Co": 3.91}, "lowest_mixture_of_other_formulas": [{"formula": "Co3S8", "space_group": "R-3", "share_of_atoms": 0.611, "formation_energy_eV_per_atom": -0.362, "structure_is_by_analogy": true}, {"formula": "Co3S4", "space_group": "Fd-3m", "share_of_atoms": 0.389, "formation_energy_eV_per_atom": -0.541, "structure_is_from": "the Materials Project"}], "energy_above_that_mixture_meV_per_atom": -29}, "measured": ["Measured at an unlisted temperature: a = 5.538 Å (Nowack et al., Acta Crystallographica B, 1991; COD 9007682). The relaxed volume is 0.5% smaller. In the measured cell, the relaxed fractional coordinates put every atom within 0.01 Å of its measured place.", "The measured enthalpy of formation is −0.529 eV per atom, taken here to be of the form with space group Pa-3 (quoted by Tiwari et al., arXiv:2101.04767, 2021).", "The measured magnetic order is ferromagnetic, from the magnetisation, on a single crystal, at low temperature (Teruya et al., International Conference on Strongly Correlated Electron Systems, 2017).", "The measured net moment is 0.93 μB per formula unit, from the magnetisation, on a single crystal (Teruya et al., International Conference on Strongly Correlated Electron Systems, 2017).", "The measured Curie temperature is 122 K, on a single crystal (Teruya et al., International Conference on Strongly Correlated Electron Systems, 2017).", "The measured bulk modulus is 94 GPa, by high-pressure x-ray diffraction (Brazhkin et al., Journal of Experimental and Theoretical Physics Letters, 2016).", "The measured heat capacity is 22.75 J/(K·mol of atoms), at 298 K (assessed by Robie and Hemingway, U.S. Geological Survey Bulletin 2131, 1995).", "The measured standard entropy is 24.93 J/(K·mol of atoms), at 298 K (assessed by Robie and Hemingway, U.S. Geological Survey Bulletin 2131, 1995).", "The measured linear thermal expansion is 12.89 × 10⁻⁶/K, from 288 to 338 K, by x-ray diffraction, on a powder (Straumanis et al., American Mineralogist, 1964).", "The measured resistivity is about 260 μΩ cm, at room temperature, by the four-probe method, on a single crystal (Kang et al., ACS Applied Materials & Interfaces, 2022).", "The measured Sommerfeld coefficient is 21 mJ/K² per mole of formula units, from the heat capacity, on a single crystal (Teruya et al., International Conference on Strongly Correlated Electron Systems, 2017).", "A measured enthalpy of formation is usually for about 298 K, and from the elements in their standard states. It includes zero-point motion and the heat that the compound and its elements take up from 0 K, which a calculated formation energy leaves out.", "A real order can be non-collinear, or repeat over a longer distance than any of the few arrangements that are calculated.", "A measured moment includes the orbital part, which a calculation without spin–orbit coupling leaves out.", "Measured: Sommerfeld coefficient 7.2 mJ/(K²·mol of atoms) (single crystal).", "Measured: Sommerfeld coefficient 8.6 mJ/(K²·mol of atoms) (single crystal).", "Measured: band gap 0 eV (a metal, no gap).", "Measured: density 4.8 g/cm³ (cattierite, calculated from X-ray cell).", "Measured: density 4.8213 g/cm³ (300 K).", "Measured: density 4.8 g/cm³ (cattierite).", "Measured: formation enthalpy -152.1 kJ/mol (cubic, 298 K).", "Measured: formation enthalpy -0.5293 eV/atom (298 K).", "Measured: formation enthalpy -150.9 kJ/mol (cattierite, 298 K).", "Measured: saturation moment per atom 0.31 μB.", "Measured: saturation moment per atom 0.28 μB (bulk, printed per Co atom).", "Measured: volume 14.16 Å³/atom (295 K, diffraction)."], "structure": {"cell": {"a": 5.528}, "sites": [["Co", "4a", 0, 0, 0], ["S", "8c", 0.3904, 0.3904, 0.3904]], "relaxed_in": "r²SCAN", "before_relaxation": {"source": "a measured one from the Crystallography Open Database", "space_group": "Pa-3", "cell": {"a": 5.538}, "sites": [["Co", "4a", 0, 0, 0], ["S", "8c", 0.3899, 0.3899, 0.3899]]}}, "notes_on_the_results": {"notes": ["Through its 6 S, Co shares corners with 12 Co (Co–S–Co 115°).", "The formation energy is relative to ferromagnetic fcc Co (lower in r²SCAN than its usual form) and orthorhombic S₈.", "Another structure of this formula, one built by analogy with a form of NiS₂, in space group Pnnm, lies 3 meV per atom above the crystal, which counts as a tie, and its volume is about 2% larger.", "The relaxed crystal is itself among the listed phases, one from the Materials Project, and the Materials Project or the COD lists a sample in its space group.", "The Co ions lie on a symmetry axis and, by a rough count from the net moment, may have their d level partly filled, and no run started from a Jahn–Teller distortion that alternates from ion to ion. So r²SCAN could have missed a gap that needs such a distortion, or an order of the orbitals or charges."]}, "run_times": {"relaxation_and_ground_state": ["r²SCAN single point, 6 runs (12 atoms): from 5 s (54 k-points, spin-polarised) to 10 s (256 k-points, spin-polarised, light settings) on 4 vCPUs (AMD EPYC), summing to 47 s.", "r²SCAN single point, 12 runs (spin-polarised): from 7 s (12 atoms, 250 k-points, light settings) to 29 s (24 atoms, 294 k-points) on 16 vCPUs, summing to 3.3 min.", "r²SCAN single point (48 atoms, 64 k-points, spin-polarised, light settings): 3 s on one H100 GPU.", "r²SCAN relaxation, 3 runs (spin-polarised): from 6 s (12 atoms, 250 k-points, 6 steps) to 96 s (24 atoms, 144 k-points, 6 steps) on 16 vCPUs, summing to 2.0 min.", "r²SCAN single point with band energies, 2 runs (12 atoms, 9×9×9 k-mesh, spin-polarised): 17 s (bands at 18 k-points) and 45 s (bands at 98 k-points) on 4 vCPUs.", "Together these used 92 vCPU-minutes and 3 s of an H100."]}}